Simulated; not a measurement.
{"what": "The passage of one Cl₂ molecule from the gas through monolayer h-BN with a ten-atom hole (two fused rings) whose 8 rim atoms each carry one H.", "series": ["Gases through monolayer h-BN with a ten-atom hole (two fused rings) whose 8 rim atoms each carry one H (the gas changes)", "Cl₂ through openings in monolayer h-BN (the opening changes)", "Cl₂ through sheets with a ten-atom hole (two fused rings) whose 8 rim atoms each carry one H (the sheet changes)"], "method": "Plane-wave PAW DFT in VASP 6.6.1, with Gaussian smearing of 0.01 eV, and a correction of the energy for the cell's dipole. Structures, and every value that names no other method, are from r²SCAN+rVV10 on Γ alone, at its own lattice constant. Structures, paths and vibrations are on quicker settings (450 eV, coarser grids and softer datasets), and the values under energies are single points at 500 eV. At each minimum and top the next lower total moment was tried too. So was the next higher, if the free guest and the empty sheet have that much, if moments were opposed, or if the gap for turning a spin was under 1.2 eV. Where a low-lying state had two or more unpaired electrons on separate atoms, one start with those opposed was tried as well. The values of HSE06+D3(BJ), rev-vdW-DF2, RPBE+D3(0) are single points at those structures, from r²SCAN+rVV10's lowest spin state and any of another total within 0.4 eV, and not their own minima or saddles. D3 is added by the library dftd3, with no three-body term. The periodic cell is neutral, with one guest, and the sheet free-standing, with no substrate or field. Spin is collinear, with no spin–orbit coupling. Energies are static, with no zero-point or thermal terms, except where they say so.", "search": "The learned potential PET-MAD-S 1.6 proposed the structures. It relaxed the gas from 36 random places and turns within the sheet, each at a fixed height and within 3.3 Å of the defect's middle, and from ten above it. From 1 of the lowest of those in which the gas and the sheet stayed whole, it pulled the gas out to both sides, which gave 1 whole way through. r²SCAN+rVV10 followed the lowest from end to end, by our own optimiser: each image was relaxed across the path, with a spring to its proposed place, and the saddles of any highest humps were then converged with no spring. A saddle's order was tested only in the gas's own vibrations. Minima were relaxed in r²SCAN+rVV10 with every atom free and the cell fixed. No way was tried on which the gas comes out in pieces or changes atoms with the sheet, and reactions weren't searched for, so a lower route or minimum may exist.", "lab_check": "This kind missed four of its five marks against measurements, in r²SCAN+rVV10, one of them only for want of two rates. The barriers out of bilayer silica's cage for Ar, Kr and Xe are 1% under, 11% over and 22% over those that we infer from release temperatures on Ru (Zhong et al., Adv. Funct. Mater. 29, 1806583), so their rise from Ar to Xe is 57% too steep. Ten wells on graphene are 19% deeper in all than values scaled from graphite's, and neon's twice as deep. Three wells' heights are within 4%. Of twelve measured limits on rates through perfect sheets, ten are met, and for two we have no rate. We found no measured barrier for a known vacancy, boundary or hole, so those are unchecked.", "known_errors": "The search can miss a lower path or minimum. Eight random cases were searched again, harder and from another seed: seven gave the same within 2 meV, and one a top 16% higher. In cells 1.8 times as large, three cases on graphene and h-BN had tops and wells within 7%. The other functionals are at the main one's lattice constant, so part of their spread is strain. In graphene and h-BN, RPBE gains about 0.8 eV for each Å by which the sheet's bonds lengthen in all, which can be most of a low barrier, and rev-vdW-DF2 a third of that. On the chalcogenides that turns the relaxations' noise into up to 0.01 eV, or all of helium's well. ", "definitions": "Energies count from the free, relaxed gas and the empty sheet, unless they say otherwise. The path runs from above the sheet to below it. A height is that of the gas's centre of mass over the sheet's middle plane, as that lies about the opening. A well is a minimum in which the gas is whole, and none of its atoms lies within 1.2 times their covalent radii's sum of one of the sheet's. A minimum that fails that test counts as bonded, but for a noble gas's. The energy that is simply called the well's is that of the lowest before the path's first hump, or where the faces are alike or, as here, a flat sheet buckles by under 0.3 Å, of any deeper one after its last, whose mirror image would come first. One within the opening is any between the first and last humps, and can lie outside the sheet. The contacts are the shortest, and the tightest for the atoms' covalent radii, and needn't be whole shells. An element's widening is the mean move, away from the gas and within the sheet's plane, of its atom that is nearest to the gas and any up to 0.3 Å further. A tilt is the angle of the molecule's axis from the upward normal.", "doubts": ["Some of these results are doubtful; see the notes after them."], "empty_sheet": {"cell": "B43N43H8", "lattice_constant_A": 2.498, "faces_are_alike": false, "widest_straight_channel_radius_to_the_nuclei_A": 2.17, "buckling_A": 0.24, "cell_moment_muB": 0, "gap_between_the_cells_levels_at_Γ_eV": {"r²SCAN+rVV10": 4.91, "HSE06+D3(BJ)": 5.62}, "about": "This is the lowest form that was found from starts near the plain cut. One whose atoms have hopped to other sites could be lower.", "largest_move_as_the_opening_relaxed_A": 0.45}, "free_gas": {"bonds_A": ["Cl–Cl 1.980"], "moment_muB": 0}, "outcome": "The search met a minimum in which the gas has broken, 2.71 eV under the free gas in r²SCAN+rVV10, which includes any change in the sheet's own form. In it, HCl has no bond to the sheet. The barrier to that wasn't calculated.", "energies": {"top_over_the_free_gas_eV": {"r²SCAN+rVV10": 0.148, "HSE06+D3(BJ)": 0.247, "rev-vdW-DF2": 0.069, "RPBE+D3(0)": -0.071}, "well_over_the_free_gas_eV": {"r²SCAN+rVV10": -0.293, "HSE06+D3(BJ)": -0.207, "rev-vdW-DF2": -0.303, "RPBE+D3(0)": -0.274}, "well_within_the_opening_over_the_free_gas_eV": {"r²SCAN+rVV10": 0.004, "HSE06+D3(BJ)": 0.12, "rev-vdW-DF2": -0.042, "RPBE+D3(0)": -0.175}, "bonded_minimum_over_the_free_gas_eV": {"r²SCAN+rVV10": -2.71, "HSE06+D3(BJ)": -2.59, "rev-vdW-DF2": -2.52, "RPBE+D3(0)": -2.62}, "top_over_the_well_eV": {"r²SCAN+rVV10": 0.44, "HSE06+D3(BJ)": 0.45, "rev-vdW-DF2": 0.37, "RPBE+D3(0)": 0.2}, "top_over_the_well_within_the_opening_eV": {"r²SCAN+rVV10": 0.145, "HSE06+D3(BJ)": 0.127, "rev-vdW-DF2": 0.111, "RPBE+D3(0)": 0.104}}, "agreement": {"top_over_the_free_gas": "The 4 functionals span 0.32 eV (215% of r²SCAN+rVV10's value), and differ in sign.", "well_over_the_free_gas": "The 4 functionals span 0.096 eV (33% of r²SCAN+rVV10's value), and agree on the sign.", "note": "At the top the sheet's bonds are 0.46 Å longer in all than when it is empty. By a fit across our cases, that alone lowers RPBE+D3(0)'s value by about 0.4 eV, as the sheet isn't at its own lattice constant, so the spread here isn't that of the fully relaxed methods."}, "the_gas's_vibrations_per_cm": {"about": "Harmonic, with the sheet held still, and negative where imaginary. Those under about 100 are within the noise.", "free": [555], "at_the_top": [-19, 44, 89, 156, 559], "along_the_path": -51}, "what_zero_point_energy_would_add_to_the_top_eV": 0.022, "rates": {"about": "Passages a second through one opening, from the gas at 1 bar, by harmonic transition-state theory with no tunnelling: the prefactor times exp(−top/kT). The prefactor has the ideal gas's free energy, and its vibrations and zero-point energy, free and at the top, with the sheet held still and soft or imaginary modes taken as at least 50 cm⁻¹. It counts one saddle, however many alike there are, and assumes that the opening is empty, so it's rough, by a factor of ten or more. A method whose rate would exceed that at which the gas arrives at the channel is left out.", "at_25_C": {"the_gas's_entropy_J_per_mol_K": 223, "log10_of_arrivals_per_s": 8.4, "log10_of_the_prefactor_per_s": 4.5, "log10_of_the_rate_per_s": {"r²SCAN+rVV10": 2.0, "HSE06+D3(BJ)": 0.3, "rev-vdW-DF2": 3.3, "RPBE+D3(0)": 5.7}, "spread_in_decades": 5.4}, "at_400_C": {"the_gas's_entropy_J_per_mol_K": 252, "log10_of_arrivals_per_s": 8.3, "log10_of_the_prefactor_per_s": 5.0, "log10_of_the_rate_per_s": {"r²SCAN+rVV10": 3.9, "HSE06+D3(BJ)": 3.2, "rev-vdW-DF2": 4.5, "RPBE+D3(0)": 5.6}, "spread_in_decades": 2.4}}, "well_before_the_top": {"height_A": 3.34, "from_the_axis_A": 2.4, "tilt_degrees": 16, "own_bonds_A": ["Cl–Cl 2.026"], "closest_contacts_A": ["Cl to N 2.66", "Cl to B 3.12", "Cl to B 3.14"], "bader_charge_e": -0.1, "largest_move_of_a_sheet_atom_A": 0.24, "cell_moment_muB": 0, "gap_between_the_cells_levels_at_Γ_eV": {"r²SCAN+rVV10": 2.57, "HSE06+D3(BJ)": 3.59}}, "well_within_the_opening": {"height_A": -0.21, "from_the_axis_A": 0.19, "tilt_degrees": 23, "own_bonds_A": ["Cl–Cl 1.976"], "closest_contacts_A": ["Cl to H 2.55", "Cl to H 2.55", "Cl to H 2.73", "Cl to H 2.74", "Cl to H 2.84", "Cl to H 2.84"], "bader_charge_e": 0.0, "widening_A": {"H": 0.12}, "largest_move_of_a_sheet_atom_A": 1.33, "cell_moment_muB": 0, "gap_between_the_cells_levels_at_Γ_eV": {"r²SCAN+rVV10": 1.62, "HSE06+D3(BJ)": 2.77}}, "bonded_minimum": {"height_A": 0.01, "from_the_axis_A": 1.07, "tilt_degrees": 27, "own_bonds_A": ["Cl–Cl 3.566"], "closest_contacts_A": ["Cl to B 1.81", "Cl to H 1.29"], "bader_charge_e": -1.07, "largest_move_of_a_sheet_atom_A": 1.46, "sheet_bonds_opened": ["B–H from 1.20 to 2.82 Å"], "cell_moment_muB": 0, "gap_between_the_cells_levels_at_Γ_eV": {"r²SCAN+rVV10": 4.64, "HSE06+D3(BJ)": 5.38}}, "top_of_the_path": {"height_A": -1.11, "from_the_axis_A": 0.79, "tilt_degrees": 34, "own_bonds_A": ["Cl–Cl 1.972"], "closest_contacts_A": ["Cl to H 2.53", "Cl to H 2.55", "Cl to H 2.66", "Cl to H 2.70", "Cl to N 3.24", "Cl to N 3.27"], "bader_charge_e": 0.0, "widening_A": {"H": 0.13, "N": 0.07}, "largest_move_of_a_sheet_atom_A": 1.44, "cell_moment_muB": 0, "gap_between_the_cells_levels_at_Γ_eV": {"r²SCAN+rVV10": 1.72, "HSE06+D3(BJ)": 2.86}, "energy_of_deforming_the_sheet_alone_eV": 0.21}, "path": {"about": "In r²SCAN+rVV10 on the quicker settings, with the smearing's entropy. Here energies count from the first image, in which the gas is already near the sheet, at about -0.08 eV from the free gas. The images include the saddles that were climbed. The others are only roughly relaxed, on springs, and can lie a few per cent over those. Of two humps that mirror each other only one was climbed.", "images_height_A": [3.73, 3.19, 2.64, 2.09, 1.74, 1.34, 0.92, 0.67, 0.09, -0.3, -0.65, -1.11, -1.41, -1.8, -2.17, -2.67, -3.22, -3.76], "images_eV": [0.0, -0.06, -0.12, -0.15, -0.05, 0.06, 0.15, 0.17, 0.09, 0.07, 0.16, 0.2, 0.14, -0.03, -0.16, -0.16, -0.09, -0.02], "images_tilt_degrees": [76, 77, 78, 77, 59, 47, 41, 37, 25, 23, 29, 34, 47, 57, 59, 58, 57, 59], "saddles": [{"height_A": 0.67, "eV": 0.17}, {"height_A": -1.11, "eV": 0.2}]}, "structures": {"about": "Cartesian positions in Å, from r²SCAN+rVV10, of the guest and then of 30 of the sheet's atoms about its way.", "cell": [[14.99, 8.654, 0.0], [-14.99, 8.654, 0.0], [0.0, 0.0, 14.0]], "empty": ["B 3.13 -1.81 -0.07", "N 4.38 -2.53 -0.04", "N 3.16 -0.39 -0.11", "B 4.37 0.36 -0.10", "N -3.14 1.81 0.05", "B -1.90 2.53 0.03", "N -1.88 3.96 0.00", "N 0.62 4.03 -0.05", "B 3.15 2.55 -0.13", "N 4.37 1.81 -0.11", "B -3.13 -3.97 0.08", "N -1.87 -4.70 0.07", "B -0.63 -4.00 0.05", "N 0.62 -4.69 0.02", "B 1.87 -3.96 -0.01", "N 3.12 -4.69 0.00", "N 1.91 -2.54 -0.06", "B 4.37 -3.97 -0.01", "B -4.38 -1.80 0.08", "N -3.18 -2.55 0.11", "N -4.37 -0.35 0.08", "B -3.14 0.38 0.07", "H -0.63 -2.80 0.07", "H -2.31 -2.05 0.13", "H -2.08 -0.18 0.08", "H -0.88 1.89 0.03", "H 0.62 3.02 -0.07", "H 2.11 1.95 -0.18", "H 2.29 0.12 -0.13", "H 1.04 -2.04 -0.07"], "well_before_the_top": ["Cl 2.64 -0.08 2.35", "Cl 2.16 0.20 4.29", "B 3.13 -1.82 -0.23", "N 4.38 -2.53 -0.15", "N 3.16 -0.39 -0.24", "B 4.38 0.37 -0.20", "N -3.14 1.81 0.19", "B -1.90 2.53 0.18", "N -1.88 3.96 0.13", "N 0.62 4.02 0.06", "B 3.15 2.55 -0.19", "N 4.38 1.81 -0.20", "B -3.13 -3.97 0.09", "N -1.87 -4.69 0.03", "B -0.63 -4.00 -0.04", "N 0.62 -4.69 -0.10", "B 1.87 -3.97 -0.16", "N 3.12 -4.69 -0.12", "N 1.92 -2.55 -0.26", "B 4.37 -3.97 -0.11", "B -4.38 -1.80 0.15", "N -3.18 -2.55 0.16", "N -4.37 -0.35 0.17", "B -3.14 0.38 0.21", "H -0.63 -2.80 -0.06", "H -2.31 -2.05 0.18", "H -2.08 -0.18 0.25", "H -0.89 1.89 0.22", "H 0.62 3.02 0.08", "H 2.11 1.96 -0.29", "H 2.30 0.12 -0.37", "H 1.04 -2.04 -0.28"], "well_within_the_opening": ["Cl 0.50 -0.29 -1.13", "Cl -0.16 0.10 0.69", "B 3.17 -1.83 0.76", "N 4.41 -2.54 0.51", "N 3.23 -0.40 0.85", "B 4.39 0.35 0.55", "N -3.19 1.84 -0.76", "B -1.96 2.58 -0.87", "N -1.90 3.98 -0.54", "N 0.62 4.01 -0.31", "B 3.15 2.53 0.26", "N 4.38 1.81 0.38", "B -3.12 -3.95 -0.11", "N -1.86 -4.68 0.05", "B -0.62 -3.99 0.26", "N 0.62 -4.69 0.38", "B 1.89 -3.98 0.55", "N 3.13 -4.71 0.39", "N 1.96 -2.59 0.85", "B 4.39 -3.98 0.38", "B -4.38 -1.80 -0.38", "N -3.17 -2.54 -0.32", "N -4.39 -0.34 -0.54", "B -3.21 0.40 -0.87", "H -0.62 -2.80 0.34", "H -2.29 -2.04 -0.38", "H -2.23 -0.16 -1.24", "H -0.98 2.02 -1.24", "H 0.62 3.01 -0.38", "H 2.11 1.94 0.34", "H 2.37 0.10 1.00", "H 1.10 -2.10 1.00"], "bonded_minimum": ["Cl -0.30 0.18 -1.49", "Cl -1.84 -0.38 1.68", "B 3.13 -1.82 -0.46", "N 4.38 -2.54 -0.30", "N 3.16 -0.39 -0.49", "B 4.36 0.35 -0.30", "N -3.17 1.83 0.68", "B -1.93 2.58 0.69", "N -1.91 3.97 0.40", "N 0.60 4.02 0.23", "B 3.13 2.53 -0.09", "N 4.36 1.81 -0.18", "B -3.15 -3.97 -0.07", "N -1.89 -4.69 -0.18", "B -0.64 -4.00 -0.30", "N 0.60 -4.70 -0.33", "B 1.87 -3.97 -0.39", "N 3.11 -4.70 -0.27", "N 1.92 -2.56 -0.55", "B 4.36 -3.98 -0.23", "B -4.39 -1.81 0.25", "N -3.20 -2.55 0.03", "N -4.38 -0.36 0.49", "B -3.24 0.41 0.86", "H -0.65 -2.81 -0.36", "H -2.31 -2.07 0.05", "H -0.68 0.07 -0.25", "H -0.92 2.01 0.95", "H 0.60 3.01 0.27", "H 2.10 1.93 -0.10", "H 2.29 0.10 -0.59", "H 1.06 -2.06 -0.67"], "top_of_the_path": ["Cl 0.45 -1.27 -1.94", "Cl 0.18 -0.19 -0.31", "B 3.18 -1.84 0.78", "N 4.41 -2.55 0.53", "N 3.23 -0.41 0.85", "B 4.40 0.35 0.56", "N -3.19 1.84 -0.81", "B -1.97 2.59 -0.92", "N -1.90 3.98 -0.58", "N 0.62 4.01 -0.36", "B 3.15 2.53 0.28", "N 4.38 1.81 0.39", "B -3.11 -3.95 -0.09", "N -1.86 -4.68 0.10", "B -0.62 -4.00 0.36", "N 0.62 -4.70 0.44", "B 1.89 -3.99 0.60", "N 3.14 -4.71 0.43", "N 1.97 -2.60 0.91", "B 4.39 -3.98 0.40", "B -4.38 -1.79 -0.39", "N -3.16 -2.54 -0.31", "N -4.40 -0.34 -0.57", "B -3.23 0.41 -0.93", "H -0.65 -2.81 0.52", "H -2.29 -2.04 -0.37", "H -2.27 -0.16 -1.35", "H -0.99 2.03 -1.31", "H 0.62 3.01 -0.44", "H 2.11 1.95 0.39", "H 2.36 0.10 0.97", "H 1.11 -2.10 1.05"]}, "notes_on_the_results": {"doubts": ["At the bonded minimum the guest has pulled one of the sheet's atoms from its place."]}, "run_times": ["r²SCAN+rVV10 relaxations of the perfect sheet's unit in VASP, at eight lattice constants (2 atoms): 412 s on 8 vCPUs (AMD EPYC).", "starting structures, relaxed by the learned potential PET-MAD-S 1.6, 2 runs (94 atoms): 77 to 302 s each on 4 vCPUs (AMD EPYC, Intel Xeon).", "r²SCAN+rVV10 relaxation in VASP, with any trials of other spin states, 11 runs (94 to 96 atoms): 522 to 3,980 s each on 16 vCPUs (AMD EPYC, Intel Xeon).", "r²SCAN+rVV10 relaxation in VASP, with any trials of other spin states (2 atoms): 203 s on 8 vCPUs (Intel Xeon).", "a search for resting places and paths, by the learned potential PET-MAD-S 1.6 (96 atoms): 702 s on 8 vCPUs (AMD EPYC).", "r²SCAN+rVV10 relaxation of one image across its path, in VASP, 18 runs (96 atoms): 471 to 5,194 s each on 16 vCPUs (AMD EPYC, Intel Xeon).", "r²SCAN+rVV10 search for a saddle in VASP, with the guest's vibrations and any trials of other spin states there, 2 runs (96 atoms): 2,366 to 3,279 s each on 16 vCPUs (AMD EPYC, Intel Xeon).", "single points in VASP, with any trials of other spin states, by r²SCAN+rVV10, rev-vdW-DF2, RPBE+D3(0), 5 runs (94 to 96 atoms): 799 to 1,187 s each on 16 vCPUs (AMD EPYC, Intel Xeon).", "single points in VASP, with any trials of other spin states, by r²SCAN+rVV10, HSE06+D3(BJ), 5 runs (94 to 96 atoms): 549 to 877 s each on 32 vCPUs (AMD EPYC, Intel Xeon).", "single points in VASP, with any trials of other spin states, by r²SCAN+rVV10 (94 atoms): 391 s on 16 vCPUs (AMD EPYC).", "the guest's vibrations by finite differences, in r²SCAN+rVV10, in VASP (2 atoms): 453 s on 8 vCPUs (AMD EPYC).", "single points in VASP, with any trials of other spin states, by r²SCAN+rVV10, rev-vdW-DF2, RPBE+D3(0) (2 atoms): 338 s on 8 vCPUs (AMD EPYC).", "single points in VASP, with any trials of other spin states, by r²SCAN+rVV10, HSE06+D3(BJ) (2 atoms): 290 s on 8 vCPUs (AMD EPYC).", "single points in VASP, with any trials of other spin states, by r²SCAN+rVV10 (2 atoms): 56 s on 8 vCPUs (AMD EPYC)."]}